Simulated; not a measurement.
{"formula": "Sr3CaPd2", "space_group": "C2/m", "property": "orbital make-up of the electronic states", "method": {"name": "r²SCAN+rVV10, with Löwdin's projections of the states", "program": "our DFT code", "known_error": "In our tests on 61 crystals, our DFT code and VASP agreed within 0.05 eV on a centre and 1 point on a share nine times in ten, but another choice of orbitals often changes a share by 10 to 60% of itself, and typically moves a centre by 0.1 eV, or by 0.3 for an early metal's d and 0.7 for a metal's p."}, "notes": ["Our DFT code projects the states on free atoms' orbitals, made orthogonal by Löwdin's method, and our own script averages over energy, so counts and shares are approximate.", "A shell's centre is the mean energy of the middle 80% of its filled states, over all its element's atoms, and its marks are the means around their 10% and 90% points. Its count includes its share of the bonds, so a formally empty shell has one too.", "Energies are from the Fermi level, and states are counted down to −12 eV. A shell may have gaps between its marks, so its centre is a mean and needn't be a level. Weight in a distant band can pull a mark far out, and the centre too.", "Densities of states are of both spins, and are converged to about 5%, except beside narrow peaks and in dips. Those at the Fermi level are averaged over about 0.1 eV, so beside a steep edge they take in its tail.", "The rest of the states lies in shells that aren't named, such as most elements' outer s, or in no orbital, as between the atoms. Most metals' empty p shells aren't projected on, so their neighbours' counts and shares take in part of that weight.", "The empty d shells of Sr and Ca are projected on for the shares, and not for the counts.", "The d shells of Sr and Ca are wide enough to take in part of the neighbours' states, so their weight at the Fermi level can be too high."], "structure": {"cell": {"a": 18.089, "b": 4.411, "c": 12.357, "beta": 121.73}, "sites": [["Sr", "4i", 0.0921, 0, 0.436], ["Sr", "4i", 0.0941, 0, 0.9545], ["Sr", "4i", 0.3391, 0, 0.2495], ["Ca", "4i", 0.3255, 0, 0.7368], ["Pd", "4i", 0.2675, 0, 0.9424], ["Pd", "4i", 0.2685, 0, 0.4453]], "relaxed_in": "r²SCAN+rVV10", "starting_structure": "a calculated one from the Alexandria database"}, "values": {"filled_shells": {"Pd 4d": {"electrons_per_atom": 9.7, "centre_eV": -2.8, "lower_mark_eV": -3.5, "upper_mark_eV": -1.9}}, "states_at_the_fermi_level_per_eV_per_atom": 0.43, "mean_states_per_eV_per_atom_in_ranges_from_the_fermi_level": {"−1.5 to 0 eV": 0.54, "−0.3 to 0 eV": 0.52, "0 to 0.3 eV": 0.51, "0 to 1.5 eV": 0.84}, "shares_at_the_fermi_level_percent": {"Sr 4d": 55, "Ca 3d": 9, "Pd 4d": 5, "the rest": 30}, "states_at_the_fermi_level_per_eV_per_atom_of_its_element": {"Sr 4d": 0.47, "Ca 3d": 0.23, "Pd 4d": 0.07}}, "ground_state": {"method": "r²SCAN+rVV10", "program": "our DFT code", "energy_above_hull_meV_per_atom": 27, "magnetic_order": "none"}, "notes_on_the_results": {"notes": ["Within 1.5 eV of the Fermi level the density of states, per eV and atom and averaged over about 0.1 eV, is highest (1.07) at +0.95 eV. Within 1.5 eV of the Fermi level it is lowest (0.40) at the lower end of that range."]}, "run_times": {"this_property": ["Our DFT code, r²SCAN+rVV10 single point with density of states, 2 runs (12 atoms, 9×9×9 k-mesh, 16×16×16 k-mesh for the density of states): 3.5 to 5.5 min each on 16 vCPUs (AMD EPYC).", "Of these, the runs added for the analysis of the shells (methods run: r²SCAN+rVV10) used 89 vCPU-minutes.", "Of these, the runs added for the analysis of the Fermi level (methods run: r²SCAN+rVV10) used 57 vCPU-minutes.", "A calculation may also rest on runs that weren't added for it."]}}